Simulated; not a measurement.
{"formula": "NaHSO4·H2O", "space_group": "Cc", "property": "large polarons", "method": {"name": "r²SCAN, by Fröhlich's model and Feynman's solution of it, from the band masses, the Born charges and the vibrations at Γ", "program": "dft", "known_error": "In our tests on six simple semiconductors and halides, the electrons' coupling lay within 20% of the value that follows from measurements in five (listed by Devreese, arXiv:cond-mat/0004497) and was half of it in CuCl (whose measured phonon we took from memory), and holes, edges of d or f bands and compounds of Pb, Bi or Po weren't tested."}, "notes": ["Masses are in electron masses, at the polar phonons' energy from each band edge, and α is the Fröhlich coupling. The model leaves out short-range forces, which can trap a carrier whatever its α.", "The remaining notes are on the crystal's structure and ground state.", "The gap in r²SCAN is typically 20 to 30% too narrow, by our tests."], "caution": "Some of these results are doubtful; see the notes after them.", "structure": {"cell": {"a": 7.78, "b": 7.724, "c": 7.972, "beta": 117.27}, "sites": [["Na", "4a", 0, 0.0269, 0], ["H", "4a", 0.0531, 0.2599, 0.2955], ["H", "4a", 0.342, 0.3016, 0.7125], ["H", "4a", 0.3827, 0.0402, 0.4963], ["S", "4a", 0.0174, 0.3818, 0.7487], ["O", "4a", 0.0895, 0.2417, 0.6767], ["O", "4a", 0.1592, 0.4815, 0.3383], ["O", "4a", 0.3399, 0.0321, 0.0749], ["O", "4a", 0.4291, 0.1797, 0.3651], ["O", "4a", 0.4729, 0.3433, 0.7513]], "relaxed_in": "r²SCAN", "starting_structure": "a measured one from the Crystallography Open Database"}, "values": {"electron_frohlich_coupling": 3.25, "electron_polaron_binding_meV": 192, "electron_polaron_mass_m_e": 1.1, "hole_frohlich_coupling": 15.2, "hole_polaron_binding_meV": null, "hole_polaron_mass_m_e": null, "mean_longitudinal_polar_phonon_meV": 56}, "ground_state": {"method": "r²SCAN", "program": "dft", "energy_above_hull_meV_per_atom": 0, "magnetic_order": "none"}, "notes_on_the_results": {"notes": ["ε∞ is 2.14 and ε₀ is 4.79, and 1/ε∞ − 1/ε₀, as a mean over directions, is 0.255. The longitudinal polar modes that screen most lie between 22 and 160 meV. One mean stands for them only roughly.", "Electrons, at Γ: the conductivity mass is 0.55, and α uses ⟨√m⟩² = 0.55. Summed over the polar modes, α is 3.25, and with a mean phonon of 56 meV the length √(ħ/2mω) is 11.1 Å. The polaron is bound by 192 meV, and its mass is 1.1.", "Holes, at Γ: the conductivity mass is 9.8, and α uses ⟨√m⟩² = 12. Summed over the polar modes, α is 15.24, and with a mean phonon of 57 meV the length √(ħ/2mω) is 2.4 Å. The polaron is bound by 1560 meV, and its mass is 15000. With the band's anisotropy, the coupling is taken to add to the polaron's mass as α = 17.43 would in a round band. By direction and band, the masses run from about 6.1 to 35 or more, so one mass stands for them only roughly. The polaron's binding and mass count as no value, since so strongly coupled a carrier may well trap itself and hop, which a large polaron's model doesn't describe."]}, "run_times": {"this_property": ["r²SCAN DFPT Γ-point phonons, permittivity and Born charges with their ground state (20 atoms, 45 k-points, further k-points of its own for the field's response): 33 s on 16 vCPUs (AMD EPYC).", "r²SCAN single point with band energies (20 atoms, 45 k-points, bands at 105 k-points): 16 s on 16 vCPUs (AMD EPYC).", "Together these used 13 vCPU-minutes."]}}